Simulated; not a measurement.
{"formula": "Sr2HgAs2", "space_group": "Cmc2_1", "property": "relaxed structure and formation energy", "method": {"name": "r²SCAN+rVV10", "program": "our DFT code"}, "notes": ["A learned potential took the relaxation's first steps, and DFT finished it. No distortion of lower symmetry was looked for, except any that an order of spins or orbitals brings, so the crystal may be unstable against one.", "The values with spin–orbit coupling rest on a further run, with no atom moved. All the others leave it out. In our tests on six compounds, our DFT code and VASP differed by 0.01 eV per atom on average in the coupling's effect on the formation energy.", "The hull is built from a list of measured and predicted phases of these elements, in the same method. Most of those were relaxed by a learned potential and then loosely by DFT, which in a few left the potential's cell as it was.", "A label such as Sr1 counts that element's sites, in the structure's order.", "Our list of phases has no other structure of this formula, so none was compared."], "caution": "Some of these results are doubtful; see the notes after them.", "values": {"formation_energy_eV_per_atom": -1.073, "energy_above_hull_meV_per_atom": 0, "cohesive_energy_eV_per_atom": 3.22, "band_gap_eV": 0.41, "gap_is_direct": true, "least_direct_gap_eV": 0.41, "density_g_per_cm3": 6.15, "volume_Å3_per_atom": 28.38, "magnetic_order": "none", "formation_energy_with_spin_orbit_eV_per_atom": -1.087, "band_gap_with_spin_orbit_eV": 0.38, "least_direct_gap_with_spin_orbit_eV": 0.38, "dimensions_of_bonding": 3, "is_polar": true, "nearest_neighbours_Å": {"Hg–As": 2.7, "Sr–As": 3.05}, "neighbours": {"Sr1": "5 As (1 at 3.05 and 4 at 3.18 Å) and 2 Hg at 3.34 Å [1 more As at 4.02 Å]", "Sr2": "5 As (2 at 3.10, 1 at 3.13 and 2 at 3.24 Å) [SrAs₅ square pyramid]", "Hg": "4 As (2 at 2.70, 1 at 2.83 and 1 at 2.92 Å) and 2 Sr at 3.34 Å [HgAs₄ tetrahedron, angles 99 to 112°]", "As1": "2 Hg at 2.70 Å (111° apart) and 4 Sr (1 at 3.05, 2 at 3.10 and 1 at 3.13 Å)", "As2": "2 Hg at 2.83 and 2.92 Å and 6 Sr (4 at 3.18 and 2 at 3.24 Å)"}, "shortest_distances_of_other_pairs_Å": {"Sr–Sr": 3.89}, "lowest_mixture_of_other_formulas": [{"formula": "SrAs", "space_group": "P-62m", "share_of_atoms": 0.706, "formation_energy_eV_per_atom": -1.297, "structure_is_from": "the Materials Project"}, {"formula": "SrHg15", "space_group": "Pm-3m", "share_of_atoms": 0.188, "formation_energy_eV_per_atom": -0.138, "structure_is_by_analogy": true}, {"formula": "Sr3Hg2As4", "space_group": "C2/m", "share_of_atoms": 0.106, "formation_energy_eV_per_atom": -0.916, "structure_is_from": "Alexandria"}], "energy_above_that_mixture_meV_per_atom": -34}, "structure": {"cell": {"a": 4.449, "b": 16.905, "c": 7.545}, "sites": [["Sr", "4a", 0, 0.0319, 0], ["Sr", "4a", 0, 0.2027, 0.3463], ["Hg", "4a", 0, 0.4032, 0.1594], ["As", "4a", 0, 0.1761, 0.7573], ["As", "4a", 0, 0.4346, 0.7912]], "relaxed_in": "r²SCAN+rVV10", "before_relaxation": {"source": "a calculated one, made by putting other elements into a structure from the Materials Project or the Crystallography Open Database and relaxing it with the learned potential PET-OMat", "space_group": "Cmc2_1", "cell": {"a": 4.502, "b": 17.143, "c": 7.658}, "sites": [["Sr", "4a", 0, 0.033, 0], ["Sr", "4a", 0, 0.2025, 0.3508], ["Hg", "4a", 0, 0.4035, 0.1605], ["As", "4a", 0, 0.1771, 0.7586], ["As", "4a", 0, 0.4345, 0.7929]]}}, "notes_on_the_results": {"notes": ["With a gap as narrow as this crystal's, r²SCAN+rVV10 can put the wrong valley lowest, as it does in Ge.", "Through its 5 As, Sr1 shares edges with 6 Sr and 4 Hg, and corners with 11 Sr (Sr–As–Sr 113 to 142°) and 2 Hg. Through its 5 As, Sr2 shares edges with 4 Sr and 3 Hg, and corners with 11 Sr (Sr–As–Sr 97 to 142°) and 4 Hg. Through its 4 As, Hg shares edges with 7 Sr, and corners with 6 Sr and 4 Hg (Hg–As–Hg 111 to 121°).", "The formation energy is relative to fcc Sr (ferromagnetic in r²SCAN+rVV10, unlike the real metal; the moments lower that metal by about 8 meV per Sr atom), solid Hg and grey As.", "The relaxed crystal is itself among the listed phases, one built by analogy with a form of Sr₂CdAs₂.", "No moments survive from a start with parallel spins.", "The band gap is direct, at Γ.", "Spin–orbit coupling changes the gap by at most a third, and on average narrows the direct gaps by under a third of the least one, so the bands are taken not to be inverted by it.", "In r²SCAN+rVV10, a gap as narrow as this crystal's is often half the real one, or less."], "on_the_method": {"known_error": "On compounds with a large volume per atom in our tests, it missed measured formation enthalpies by 0.06 eV per atom and volumes by 1.7% on average. Its competing phases and elements may have used any of our builds. Put on one zero, their energies agreed within 0.13 meV per atom in nine of ten, but about one magnetic run in fifty ended in another state."}}, "run_times": {"relaxation_and_ground_state": ["The learned potential PET-MAD, first guess at the structure, which DFT may not use (10 atoms): 14 s on 4 vCPUs (AMD EPYC).", "Our DFT code, r²SCAN+rVV10 single point, 4 runs (10 atoms): from 8 s (48 k-points) to 30 s (160 k-points) on 4 vCPUs, summing to 78 s.", "Our DFT code, r²SCAN+rVV10 relaxation (10 atoms, 60 k-points, 6 steps): 18 s on 4 vCPUs (AMD EPYC 9R45).", "Our DFT code, r²SCAN+rVV10 single point with band energies, 2 runs (10 atoms, 80 k-points): 26 s (bands at 4 k-points) and 32 s (bands at 83 k-points) on 4 vCPUs (Intel Xeon).", "Our DFT code, r²SCAN+rVV10+SOC single point with band energies (10 atoms, 48 k-points, bands at 9 k-points): 66 s on 4 vCPUs (Intel Xeon 6975P-C).", "Our DFT code, r²SCAN+rVV10+SOC single point with band energies (10 atoms, 48 k-points, with a search for the band edges over many further k-points): 3 s on one H100 GPU.", "Together these used 16 vCPU-minutes and 3 s of an H100."]}}